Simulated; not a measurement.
{"formula": "Sc4TiPd5", "space_group": "P4/mmm", "property": "magnetic moments under pressure", "method": {"name": "r²SCAN, from cells of slightly less and more volume with the shape and atoms relaxed, at 0 K", "program": "dft", "known_error": "In our tests of r²SCAN on three strongly magnetic metals, the net moment's fall with pressure was within 12% of the measured one in two of them, but three times too small in YFe₂, and in 29 crystals whose d ln m/d ln V was 1 or more, another meta-GGA found no magnetic order in half, and typically differed by a factor of two in the rest."}, "notes": ["The remaining notes are on the crystal's structure and ground state.", "r²SCAN can give a metal moments that are too large, or that the real one lacks, and can choose the wrong order."], "caution": "Some of these results are doubtful; see the notes after them.", "structure": {"cell": {"a": 3.276, "c": 16.264}, "sites": [["Sc", "2g", 0, 0, 0.1941], ["Sc", "2g", 0, 0, 0.3978], ["Ti", "1a", 0, 0, 0], ["Pd", "1d", 0.5, 0.5, 0.5], ["Pd", "2h", 0.5, 0.5, 0.0896], ["Pd", "2h", 0.5, 0.5, 0.2954]], "relaxed_in": "r²SCAN", "starting_structure": "a calculated one from the Alexandria database"}, "values": {"log_moment_slope_with_log_volume": null, "hydrostatic_bulk_modulus_GPa": 126}, "ground_state": {"method": "r²SCAN", "program": "dft", "energy_above_hull_meV_per_atom": 31, "magnetic_order": "ferromagnetic", "kind_of_order_is_decided_in_this_method": false}, "notes_on_the_results": {"notes": ["With 2% less and more volume (steps of 0.02 in ln V), and the shape and atoms relaxed, in the same magnetic order, the pressure changes by +2.63 and −2.40 GPa, which is a bulk modulus of 126 GPa. Each 1% of volume changes a by 0.31% and c by 0.38%.", "The integral of the spin density's size, which is 0.11 μB per atom, changes by −0.52% when squeezed and by −0.41% when stretched. Those make no single slope, as where the spin state changes. The squeezed side alone gives a d ln m/d ln V of 0.26 and the stretched side −0.20, and neither counts as a result.", "The remaining notes are on the crystal's structure and ground state.", "The magnetic order is undecided, since the lowest states are too close to rank with confidence."]}, "run_times": {"this_property": ["r²SCAN relaxation in a fixed cell, 7 runs (10 atoms, 484 k-points, spin-polarised): from 17 s (2 steps) to 36 s (4 steps) on 16 vCPUs (AMD EPYC), summing to 3.2 min."]}}